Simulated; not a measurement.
{"formula": "Cu2ZnTeO6", "space_group": "C2/c", "property": "refractive index and optical absorption", "method": {"name": "r²SCAN by independent particles, moved to HSE06's gap, without excitons, local fields, phonons or spin–orbit coupling", "program": "dft", "known_error": "We have no test on magnets, and in our tests on 54 other crystals with direct gaps over 1.2 eV, it missed the refractive index measured below the gap by 3% on average."}, "notes": ["The onsets share the error of HSE06's gap. In our tests on nine magnetic oxides of copper, HSE06's gap was always wider than the measured one, by 1.4 eV on average.", "The remaining notes are on the crystal's structure and ground state.", "r²SCAN can choose the wrong magnetic order, or give one to a crystal that really has none."], "caution": "Some of these results are doubtful; see the notes after them.", "structure": {"cell": {"a": 9.755, "b": 7.592, "c": 7.001, "beta": 104.87}, "sites": [["Cu", "8f", 0.1735, -0.0123, 0.068], ["Zn", "4e", 0, 0.3468, 0.25], ["Te", "4e", 0, 0.7424, 0.25], ["O", "8f", -0.0236, 0.2054, 0.0147], ["O", "8f", 0.1309, 0.4489, 0.8219], ["O", "8f", 0.1546, 0.0888, 0.8163]], "relaxed_in": "r²SCAN", "starting_structure": "a calculated one from the Alexandria database"}, "values": {"refractive_index_at_long_wavelengths": 2.05, "electronic_permittivity": 4.19, "refractive_index_at_589_nm": 2.16, "refractive_index_at_589_nm_by_polarisation": {"along b": 2.01, "at 32° from c": 2.2, "at 47° from a": 2.27}, "birefringence_at_long_wavelengths": 0.179, "birefringence_at_589_nm": 0.262, "abbe_number": 9.7, "onset_of_direct_absorption_at_1_per_μm_eV": 3.2, "onset_above_band_gap_eV": 0.04, "onset_of_direct_absorption_at_10_per_μm_eV": 3.25, "direct_absorption_at_589_nm_per_μm": 0, "efficiency_of_an_ideal_solar_cell_0.5_μm_thick_by_direct_absorption_percent": 2.8}, "ground_state": {"method": "r²SCAN", "program": "dft", "energy_above_hull_meV_per_atom": 42, "magnetic_order": "antiferromagnetic"}, "notes_on_the_results": {"notes": ["Every transition is moved up by 1.69 eV, which makes the least direct gap 3.20 eV, as in HSE06. The band gap in HSE06 is 3.16 eV, and without phonons nothing is absorbed between the two.", "The transition across r²SCAN's least direct gap is forbidden or nearly so: its Kane energy 2|p|²/m is under 0.01 eV. No transition at that point up to 3.0 eV higher has a mean Kane energy of 1 eV. But absorption is strong just above that gap, so the transition across the least direct gap doesn't describe the edge.", "Up to 10 eV, the mean ε₂, smoothed by 0.1 eV, has peaks of 5.6 at 3.4 eV, 2.3 at 4.2 eV and 2.5 at 6.3 eV.", "Sunlight (AM1.5G) offers 1.2 mA/cm² above the band gap of 3.16 eV, of which a film 500 nm thick on a mirror, with no reflection at its front, absorbs 1.1. With only the radiative loss of a perfect absorber with that gap, a film's efficiency would be 2.8%. That is as uncertain as the absorption near the edge.", "The shift exceeds the gap that it corrects, so the strength of the absorption near the edge is uncertain. Where that absorption is strong, the index is uncertain too, even at long wavelengths. In a magnet one shift for all transitions is crude, and those within an ion's own shell, which colour many such crystals, are missing. If p, d or f levels of Te form a band edge, spin–orbit coupling mixes them, which can brighten a weak or forbidden transition, though not one that parity forbids.", "The remaining notes are on the crystal's structure and ground state.", "The crystal's relaxation moved far from the starting structure.", "Without a U, the gap in r²SCAN of a compound with moments on an open d shell can be several times too narrow."]}, "run_times": {"this_property": ["HSE06 single point with band energies (40 atoms, 18 k-points, bands at 10 k-points, spin-polarised): 2.0 min on 32 vCPUs (AMD EPYC).", "r²SCAN single point with independent-particle optics, 2 runs (40 atoms, 72 k-points, spin-polarised): 74 s (1 k-point for the optics, 55 empty bands) and 42 min (111 empty bands, k·p interpolation between the k-points) on 16 vCPUs.", "Together these used 13 vCPU-hours."]}}